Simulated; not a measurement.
{"formula": "AgPbOBr", "space_group": "P4/nmm", "property": "band gap", "method": {"name": "HSE06, without phonons or spin–orbit coupling, but for the values that name the coupling", "program": "dft", "known_error": "In our tests on 80 compounds of Cu or Ag, HSE06 missed the measured gap by 0.35 eV on average, and was usually too narrow."}, "notes": ["The change that spin–orbit coupling makes to the gap is from HSE06 made self-consistent with it.", "In our tests on five halides of Tl or Pb, HSE06's gap with the coupling was 0.4 to 1.0 eV narrower than the measured one."], "values": {"band_gap_eV": 1.19, "gap_type": "direct", "valence_top_at": "Γ", "conduction_bottom_at": "Γ", "least_direct_gap_eV": 1.19, "band_gap_with_spin_orbit_eV": 1.28, "least_direct_gap_with_spin_orbit_eV": 1.28}, "structure": {"origin_choice": 2, "cell": {"a": 3.914, "c": 13.8}, "sites": [["Ag", "2c", 0.25, 0.25, 0.4228], ["Pb", "2c", 0.25, 0.25, 0.9118], ["O", "2a", 0.75, 0.25, 0], ["Br", "2c", 0.25, 0.25, 0.6247]], "relaxed_in": "r²SCAN+rVV10", "starting_structure": "a calculated one from the Materials Project"}, "ground_state": {"method": "r²SCAN+rVV10", "program": "dft", "energy_above_hull_meV_per_atom": 86, "band_gap_eV": 0.68, "band_gap_with_spin_orbit_eV": 0.76, "magnetic_order": "none"}, "notes_on_the_results": {"notes": ["The coupling changes the ground state's gap, and its direct gaps on average, by so little that the bands are taken not to be inverted by it."]}, "run_times": {"this_property": ["HSE06 single point with band energies, 2 runs (8 atoms, bands at 2 k-points): 18 s (50 k-points) and 24 s (98 k-points) on 16 vCPUs (AMD EPYC).", "HSE06+SOC single point (8 atoms, 50 k-points): 71 s on 16 vCPUs (AMD EPYC).", "Together these used 30 vCPU-minutes."]}}